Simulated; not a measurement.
{"material": "amorphous SiO₂/largely crystalline HfO₂ with an oxide layer of 75% Sn and 25% Y", "family": "dipole layers between amorphous silica and largely crystalline hafnia", "design": {"dopant": "Sn", "codopant": "Y", "share": 25}, "added_cations_1e14_per_cm2": {"Sn": 5.44, "Y": 1.81}, "method": "Learned potentials made this structure. NEP89 quenched the two films, and PET-MAD relaxed them, and then, with every mass set to 25 u, melted the middle of the stack at 5000 K, held it at 3200 K for 4.5 ps, cooled it to 1400 K in 9 ps and then to 100 K, and relaxed it. r²SCAN at 500 eV (PAW, Γ point, dipole correction) then relaxed it for up to 12 steps, towards 0.12 eV/Å. Atoms tagged 0 stayed where the potentials put them, and those tagged 2 moved as one body. The undoped stacks' and crystalline oxides' values were calculated beforehand in the DFT code, with the same PAW files. A threshold shift is the vacuum step of a blank, which is the same stack with a layer of HfO₂, less this stack's.", "check_against_measurements": "This method missed its check: for six elements, differences between mean shifts were 0.32 V off, where 0.25 was allowed and predicting no change gives 0.44. That supports a large change's direction, and not its size. The other quantities are unchecked. No measured shift was compared for Sn. Measured with Y alone, in other stacks: −0.14 V for 0.1 nm of its oxide, and −0.22 V for 0.7 nm (Zheng et al., IEEE Transactions on Electron Devices, 2022).", "limits": "There is no silicon channel, gate metal or fixed charge, and the layer was put at the interface by hand. The potentials have no explicit long-range electrostatics. PET-MAD's energies favour large dipoles more than r²SCAN's do, so it probably exaggerates differences between layers. The slab's free faces can set its gap. The melt's height is fixed by an assumed volume for each oxide, which the added thickness mostly repeats.", "note": "This is one small glass. Its step scatters from glass to glass by 0.6 to 1.2 V, depending on the layer, so only the mean of many is a prediction. A state's shares are as the DFT code divides it among the atoms, and another division would give other shares.", "zero_of_the_shifts": "The blank only adds HfO₂ to HfO₂, which should shift nothing, yet its vacuum step lies 0.26 ± 0.05 V from that of the stack with no layer, for an unknown cause. So the zero of these shifts is unsure by about that much, and those from the blank were mostly more negative than the measured ones. This layer's mean shift is negative from the blank and positive from the stack with no layer, so the calculation doesn't show which way it moves a threshold.", "threshold_shift_of_all_cells_V": {"mean": -0.056, "standard_error": 0.067, "cells": 123, "mean_from_the_stack_with_no_layer": 0.187}, "r2SCAN": {"vacuum_step_hafnia_less_silica_eV": -1.005, "slab_gap_eV": 3.127, "highest_filled_state_shares": {"O": 0.95, "Si": 0.0, "Hf": 0.04, "Sn": 0.01, "Y": 0.0}, "lowest_empty_state_shares": {"O": 0.6, "Si": 0.04, "Hf": 0.04, "Sn": 0.31, "Y": 0.01}, "threshold_shift_V": -0.817, "largest_force_left_eV_per_angstrom": 0.048, "dopants": {"Sn": {"effective_coordination_number": 4.81, "oxygen_bond_angstrom": 2.019, "share_of_its_oxygens_on_Si": 0.48, "share_of_its_oxygens_on_Hf": 0.52}, "Y": {"effective_coordination_number": 4.59, "oxygen_bond_angstrom": 2.212, "share_of_its_oxygens_on_Si": 0.27, "share_of_its_oxygens_on_Hf": 0.64}}, "Si_O_Si_bridges": 40, "oxygens_on_one_Si": 16, "O_O_bonds": 0}, "structure_from_the_learned_potentials": {"cell_angstrom": [10.5, 10.5, 29.0], "elements": "O O Si O O O O O O Si Si Si Si O O Si O Si O O O Si Si O O Si O O Si O O O O Si O Si Si O O Si O O O O O O O O Si O O O Si O O O O Si Si Si Si O Si Si O O O O O Si O O Hf O O Hf O Hf Hf O O O Hf Hf O O Hf O Hf O Hf O O O Hf O Hf O O O O O Hf O O O O O O O O O O O O O O O O Hf O O Hf Hf O O O Hf O O Hf Hf O O O Hf O O Hf Hf O Hf Hf Hf O Sn O O O O O Y Sn Sn O Sn O O O O Y O Sn O Sn O O", "tags": "11001001010010001110111011101010100111100110100101100101011000010011101021212121212121112222221211111221222211121111211111121122221122221221212211111111111111111111111", "positions_angstrom": [[8.663, 1.479, 13.962], [4.438, 8.539, 9.762], [0.344, 5.976, 6.038], [9.718, 9.804, 5.227], [3.788, 4.391, 10.277], [4.152, 6.838, 7.725], [7.251, 0.693, 5.111], [8.939, 5.114, 10.84], [0.529, 8.757, 7.346], [6.332, 1.77, 11.708], [0.458, 9.596, 8.718], [3.5, 6.407, 6.298], [2.765, 8.24, 14.203], [6.832, 5.11, 6.588], [0.654, 3.058, 7.77], [5.507, 4.121, 6.457], [7.153, 9.996, 9.59], [8.261, 9.073, 10.366], [7.765, 5.994, 8.704], [6.113, 8.684, 7.731], [2.184, 2.381, 9.672], [5.215, 3.816, 9.642], [7.679, 5.942, 10.266], [4.323, 5.068, 5.842], [1.33, 0.13, 18.368], [1.61, 0.474, 15.365], [1.571, 1.398, 14.019], [5.189, 3.599, 7.965], [0.735, 2.102, 9.02], [5.562, 2.706, 5.585], [5.83, 7.575, 12.812], [8.28, 10.356, 7.315], [1.654, 9.156, 9.698], [6.818, 10.139, 7.998], [4.544, 0.043, 5.195], [2.419, 3.605, 10.73], [2.005, 1.356, 12.48], [4.662, 7.965, 17.752], [7.814, 1.838, 11.055], [5.759, 1.071, 5.748], [3.595, 9.379, 7.346], [2.945, 8.121, 12.594], [6.085, 0.325, 12.385], [9.48, 6.137, 6.968], [2.517, 2.878, 12.159], [8.721, 3.647, 7.319], [3.735, 7.748, 5.336], [9.606, 9.131, 9.5], [0.486, 8.895, 5.712], [10.044, 2.668, 9.99], [7.727, 7.522, 10.678], [1.92, 6.02, 6.516], [4.563, 8.34, 8.15], [9.834, 3.263, 12.45], [1.916, 9.595, 5.267], [6.244, 5.028, 10.435], [0.292, 7.362, 5.142], [2.704, 5.545, 15.039], [4.795, 7.341, 16.24], [8.717, 0.44, 5.843], [3.476, 9.358, 5.717], [0.119, 4.393, 5.56], [10.071, 3.192, 6.554], [10.084, 3.967, 11.041], [9.642, 1.796, 5.842], [0.574, 0.648, 8.342], [3.206, 0.394, 11.973], [5.457, 2.406, 10.408], [0.691, 0.78, 11.654], [8.234, 5.179, 7.456], [6.375, 6.869, 16.311], [5.866, 0.78, 7.344], [6.571, 5.897, 22.362], [8.403, 7.675, 13.829], [4.822, 7.011, 22.071], [6.613, 6.778, 18.573], [6.57, 4.524, 23.834], [4.814, 4.032, 19.762], [1.324, 3.234, 23.462], [10.038, 8.386, 19.993], [3.073, 4.524, 23.833], [6.603, 0.334, 20.135], [8.323, 8.484, 23.458], [7.004, 9.056, 13.261], [1.325, 9.739, 21.875], [1.928, 6.915, 14.626], [8.344, 4.274, 19.843], [9.992, 3.048, 19.828], [3.071, 5.897, 22.36], [3.072, 9.774, 23.834], [10.072, 0.651, 22.358], [10.072, 4.527, 23.835], [3.073, 2.084, 23.889], [6.573, 7.333, 23.887], [1.385, 9.304, 19.8], [1.324, 4.488, 21.878], [9.986, 6.895, 18.543], [10.045, 5.65, 20.219], [1.485, 2.669, 18.264], [2.853, 5.616, 20.166], [1.951, 9.498, 14.748], [8.321, 4.489, 21.879], [8.323, 3.233, 23.462], [3.197, 8.242, 19.868], [10.072, 2.085, 23.886], [3.072, 7.333, 23.885], [4.822, 1.762, 22.072], [10.072, 7.336, 23.886], [2.76, 1.042, 16.303], [1.701, 4.382, 15.471], [3.735, 5.125, 13.918], [8.321, 9.738, 21.874], [9.552, 2.873, 17.125], [9.945, 0.396, 20.191], [1.307, 7.837, 18.26], [3.107, 0.317, 20.207], [8.322, 7.013, 22.07], [1.092, 5.297, 18.112], [9.789, 6.422, 16.433], [8.549, 0.568, 15.821], [6.464, 8.316, 19.866], [6.697, 5.632, 20.298], [10.306, 1.506, 18.456], [6.572, 0.648, 22.361], [7.338, 9.746, 15.126], [3.081, 3.093, 20.184], [10.072, 9.777, 23.828], [1.324, 8.484, 23.458], [4.822, 9.735, 21.877], [1.324, 1.765, 22.071], [8.294, 9.551, 19.697], [1.368, 4.068, 19.803], [4.823, 4.486, 21.876], [6.573, 2.083, 23.888], [6.573, 9.774, 23.833], [4.823, 8.481, 23.46], [9.086, 4.465, 14.955], [8.322, 1.764, 22.07], [3.072, 0.648, 22.362], [2.998, 6.702, 18.501], [1.322, 7.013, 22.069], [4.814, 9.524, 19.761], [10.071, 5.899, 22.362], [4.823, 3.232, 23.46], [0.079, 0.454, 15.988], [9.354, 1.287, 12.093], [4.73, 0.154, 18.14], [6.768, 5.094, 14.31], [6.717, 3.123, 19.595], [4.551, 2.793, 18.126], [1.095, 4.578, 10.773], [6.369, 1.593, 18.082], [8.161, 6.337, 15.176], [3.066, 1.405, 18.259], [8.534, 9.714, 11.855], [0.015, 4.458, 16.441], [4.867, 5.598, 18.547], [8.23, 5.476, 18.257], [8.442, 0.413, 17.955], [3.606, 6.14, 16.374], [5.362, 5.503, 12.713], [6.246, 3.011, 12.828], [7.578, 3.227, 14.357], [7.15, 2.088, 15.981], [3.084, 9.221, 10.995], [4.25, 8.209, 14.988], [8.301, 8.062, 18.214]]}, "structure_after_r2SCAN": {"cell_angstrom": [10.5, 10.5, 29.0], "elements": "O O Si O O O O O O Si Si Si Si O O Si O Si O O O Si Si O O Si O O Si O O O O Si O Si Si O O Si O O O O O O O O Si O O O Si O O O O Si Si Si Si O Si Si O O O O O Si O O Hf O O Hf O Hf Hf O O O Hf Hf O O Hf O Hf O Hf O O O Hf O Hf O O O O O Hf O O O O O O O O O O O O O O O O Hf O O Hf Hf O O O Hf O O Hf Hf O O O Hf O O Hf Hf O Hf Hf Hf O Sn O O O O O Y Sn Sn O Sn O O O O Y O Sn O Sn O O", "tags": "11001001010010001110111011101010100111100110100101100101011000010011101021212121212121112222221211111221222211121111211111121122221122221221212211111111111111111111111", "positions_angstrom": [[8.177, 1.424, 13.891], [4.443, 8.501, 9.756], [0.344, 5.976, 6.038], [9.718, 9.804, 5.227], [3.775, 4.27, 10.439], [4.152, 6.838, 7.725], [7.251, 0.693, 5.111], [8.902, 5.087, 10.938], [0.529, 8.757, 7.346], [6.118, 1.563, 11.516], [0.458, 9.596, 8.718], [3.5, 6.407, 6.298], [2.182, 7.867, 13.968], [6.832, 5.11, 6.588], [0.654, 3.058, 7.77], [5.507, 4.121, 6.457], [7.174, 9.989, 9.575], [8.26, 9.042, 10.352], [7.791, 5.911, 8.761], [6.113, 8.684, 7.731], [2.141, 2.357, 9.665], [5.186, 3.749, 9.637], [7.637, 5.882, 10.324], [4.323, 5.068, 5.842], [0.508, -0.313, 18.214], [0.994, 0.081, 15.132], [1.039, 1.137, 13.878], [5.189, 3.599, 7.965], [0.678, 2.102, 9.028], [5.562, 2.706, 5.585], [5.238, 7.62, 12.451], [8.28, 10.356, 7.315], [1.678, 9.137, 9.662], [6.818, 10.139, 7.998], [4.544, 0.043, 5.195], [2.361, 3.468, 10.827], [1.734, 1.12, 12.418], [3.936, 7.548, 17.596], [7.668, 1.821, 11.109], [5.759, 1.071, 5.748], [3.595, 9.379, 7.346], [2.48, 7.692, 12.376], [5.826, 0.053, 11.989], [9.48, 6.137, 6.968], [2.399, 2.598, 12.177], [8.721, 3.647, 7.319], [3.735, 7.748, 5.336], [9.61, 9.088, 9.501], [0.486, 8.895, 5.712], [9.968, 2.721, 9.94], [7.648, 7.499, 10.69], [1.92, 6.02, 6.516], [4.563, 8.34, 8.15], [9.819, 3.149, 12.467], [1.916, 9.595, 5.267], [6.189, 4.953, 10.442], [0.292, 7.362, 5.142], [2.027, 5.22, 14.8], [4.094, 6.931, 16.087], [8.717, 0.44, 5.843], [3.476, 9.358, 5.717], [0.119, 4.393, 5.56], [10.071, 3.192, 6.554], [10.043, 3.917, 11.092], [9.642, 1.796, 5.842], [0.574, 0.648, 8.342], [2.934, 0.076, 12.137], [5.382, 2.245, 10.177], [0.459, 0.712, 11.45], [8.234, 5.179, 7.456], [5.674, 6.471, 16.177], [5.866, 0.78, 7.344], [5.772, 5.468, 22.216], [7.785, 7.274, 13.614], [4.023, 6.582, 21.925], [5.847, 6.363, 18.424], [5.77, 4.095, 23.688], [4.047, 3.607, 19.61], [0.524, 2.805, 23.316], [9.261, 7.968, 19.837], [2.274, 4.096, 23.687], [5.83, -0.088, 19.969], [7.523, 8.055, 23.312], [6.673, 8.855, 12.954], [0.525, 9.31, 21.729], [1.259, 6.603, 14.394], [7.544, 3.878, 19.706], [9.187, 2.659, 19.63], [2.271, 5.468, 22.213], [2.272, 9.345, 23.688], [9.273, 0.222, 22.212], [9.272, 4.098, 23.689], [2.273, 1.655, 23.743], [5.773, 6.905, 23.741], [0.61, 8.865, 19.651], [0.524, 4.059, 21.732], [9.214, 6.472, 18.39], [9.259, 5.234, 20.071], [0.744, 2.226, 18.176], [2.039, 5.221, 19.993], [1.423, 9.185, 14.412], [7.521, 4.06, 21.733], [7.523, 2.804, 23.316], [2.448, 7.832, 19.701], [9.273, 1.657, 23.74], [2.272, 6.904, 23.738], [4.023, 1.333, 21.925], [9.273, 6.908, 23.74], [2.053, 0.583, 16.197], [0.997, 4.071, 15.215], [3.13, 4.916, 13.699], [7.521, 9.309, 21.728], [8.967, 2.322, 16.774], [9.147, -0.021, 20.067], [0.544, 7.39, 18.13], [2.315, -0.101, 20.042], [7.522, 6.584, 21.924], [0.272, 4.83, 17.927], [9.071, 6.049, 16.292], [7.993, 0.37, 15.645], [5.692, 7.887, 19.728], [5.902, 5.204, 20.141], [9.541, 1.102, 18.364], [5.772, 0.219, 22.215], [6.846, 9.555, 14.805], [2.314, 2.707, 20.076], [9.272, 9.348, 23.682], [0.524, 8.055, 23.312], [4.022, 9.306, 21.731], [0.524, 1.336, 21.925], [7.525, 9.138, 19.547], [0.6, 3.662, 19.664], [4.024, 4.057, 21.73], [5.773, 1.655, 23.741], [5.773, 9.346, 23.687], [4.023, 8.052, 23.314], [8.34, 4.146, 14.82], [7.522, 1.336, 21.924], [2.272, 0.219, 22.216], [2.26, 6.306, 18.342], [0.522, 6.585, 21.923], [4.068, 9.11, 19.626], [9.272, 5.47, 22.216], [4.024, 2.804, 23.314], [-0.561, -0.066, 15.606], [9.187, 1.245, 12.172], [3.975, -0.276, 17.996], [6.073, 4.878, 14.058], [5.952, 2.7, 19.402], [3.769, 2.361, 18.001], [1.087, 4.497, 10.895], [5.606, 1.173, 17.888], [7.475, 6.028, 15.029], [2.305, 0.96, 18.139], [8.44, 9.649, 11.865], [-0.678, 4.051, 16.224], [4.09, 5.174, 18.39], [7.461, 5.051, 18.093], [7.736, 0.044, 17.772], [2.878, 5.765, 16.191], [4.72, 5.557, 12.482], [5.682, 2.645, 12.684], [6.791, 2.968, 14.275], [6.403, 1.8, 15.848], [3.057, 8.993, 11.026], [3.629, 7.792, 14.81], [7.524, 7.652, 18.076]]}, "run_times": ["melt and quench of 2 cells with the learned potential PET-MAD, 64 runs (167 atoms): 2,192 to 5,399 s each on 4 vCPUs (AMD EPYC, Intel Xeon).", "r²SCAN relaxation, 127 runs (167 atoms): 117 to 1,279 s each on 16 vCPUs (AMD EPYC, Intel Xeon).", "HSE06 single point, 4 runs (167 atoms): 496 to 995 s each on 16 vCPUs (AMD EPYC, Intel Xeon)."]}